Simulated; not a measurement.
{"formula": "Ag2AsOF5", "space_group": "Imm2", "property": "dielectric response", "method": {"name": "r²SCAN perturbation theory, at 0 K", "program": "our DFT code"}, "notes": ["The indices and the reflectance, at normal incidence, hold well below the gap and above the vibrations, and the polarisability is by Clausius and Mossotti's relation. A single permittivity is a mean over directions, and the single index and the reflectance follow from the mean electronic permittivity. The principal indices are listed lowest first, and the birefringence is their spread.", "Tensors have x along a and y in the plane of a and b, and a Born tensor is that of the atom at its site's listed position, with a row for each direction of the field. An element's sites are numbered in the structure's order.", "The listed frequencies are harmonic, at Γ and transverse, with each degenerate set given once, and a negative one is imaginary. Stability away from Γ wasn't calculated.", "The remaining notes are on the crystal's structure and ground state.", "r²SCAN puts Cu's and Ag's filled d levels too high, so such a compound's gap is typically 1 to 2 eV too narrow, and can close."], "structure": {"cell": {"a": 6.196, "b": 7.875, "c": 6.275}, "sites": [["Ag", "4d", 0, 0.2426, 0], ["As", "2a", 0, 0, 0.4384], ["O", "2a", 0, 0, 0.1694], ["F", "2a", 0, 0, 0.7221], ["F", "4c", 0.2908, 0, 0.4627], ["F", "4d", 0, 0.224, 0.4628]], "relaxed_in": "r²SCAN", "starting_structure": "a calculated one, made by putting other elements into a structure from the Materials Project or the Crystallography Open Database and relaxing it with the learned potential PET-OMat"}, "values": {"static_permittivity": null, "electronic_permittivity": 2.37, "ionic_permittivity": null, "refractive_index": 1.54, "principal_refractive_indices": [1.514, 1.553, 1.554], "birefringence": 0.04, "reflectance_below_the_gap": 0.045, "electronic_polarisability_Å3_per_formula_unit": 11.5, "static_permittivity_tensor": null, "electronic_permittivity_tensor": [[2.29, 0, 0], [0, 2.41, 0], [0, 0, 2.42]], "born_charges_e": [{"site": "Ag", "mean": 1.26, "tensor": [[1.1, 0, 0], [0, 1.55, -0.21], [0, -0.17, 1.14]]}, {"site": "As", "mean": 4.01, "tensor": [[4.41, 0, 0], [0, 3.26, 0], [0, 0, 4.37]]}, {"site": "O", "mean": -1.3, "tensor": [[-0.86, 0, 0], [0, -1.28, 0], [0, 0, -1.77]]}, {"site": "F1", "mean": -0.98, "tensor": [[-0.59, 0, 0], [0, -0.67, 0], [0, 0, -1.67]]}, {"site": "F2", "mean": -1.11, "tensor": [[-1.77, 0, -0.18], [0, -0.9, 0], [-0.26, 0, -0.66]]}, {"site": "F3", "mean": -1.02, "tensor": [[-0.8, 0, 0], [0, -1.31, -0.18], [0, -0.19, -0.95]]}], "infrared_active_frequencies_cm-1": [-53, 38, 40, 70, 88, 162, 189, 208, 243, 309, 351, 368, 379, 395, 510, 515, 517, 517, 612, 615, 812], "permittivity_that_each_adds": null, "other_optical_frequencies_cm-1": [-23, 93, 337], "highest_polar_longitudinal_frequency_cm-1": 841}, "ground_state": {"method": "r²SCAN", "program": "our DFT code", "energy_above_hull_meV_per_atom": 66, "magnetic_order": "none"}, "repeats": [{"of": "the dielectric response", "report": ["Where the record gives no value, any figure that this repeat has for it isn't a value either.", "VASP calculated the response to a field from finite fields, and the vibrations at Γ from displacements in r²SCAN, for the crystal as our DFT code relaxed it.", "Electronic permittivity ε∞, with the ions held: 2.29 along a, 2.41 along b and 2.41 along c, with a mean of 2.37. Well below the gap and above the vibrations, the mean gives a refractive index of 1.539, and the birefringence is 0.041.", "Born charges in e, as means over directions: Ag +1.26 (principal values +1.06, +1.10 and +1.63), As +4.01 (principal values +3.26, +4.36 and +4.41), O −1.30 (principal values −1.75, −1.28 and −0.86), F1 −0.97 (principal values −1.66, −0.67 and −0.59), F2 −1.11 (principal values −1.81, −0.90 and −0.62), F3 −1.02 (principal values −1.38, −0.87 and −0.80). For a shift and a field along c they are +1.13, +4.36, −1.75, −1.66, −0.66 and −0.95.", "The static permittivity is too unsure to count as a result. A vibration at Γ is imaginary, at 60i cm⁻¹, so in r²SCAN the crystal would distort, unless zero-point motion or heat holds it. The ions' response holds only at a minimum. Moving the atoms along the vibration at 60i cm⁻¹ would lower the space group to Cm. From the electrons and the real vibrations alone, the static permittivity would be 19.7 along a, 3.76 along b and 6.96 along c, with a mean of 10.1.", "Optical vibrations at Γ, without the longitudinal shift, run from 60i to 798 cm⁻¹, and number 24. Other imaginary ones lie at 25i cm⁻¹. The lowest one's kinetic energy is 80% F and 20% O, and the highest one's 86% O and 13% As. With the field that a long polar wave brings, the highest frequency in any direction is 827 cm⁻¹, and that vibration's kinetic energy is 81% O and 18% As.", "By site, the lowest vibration's kinetic energy is 53% F2, 26% F1 and 20% O.", "VASP's response to a field is on a fixed k-mesh, and unlike our DFT code's has no test of its own error. We set its finite fields up to 2.5 times as strong as those from which VASP warns of tunnelling.", "VASP gives no static permittivity. The ions' response is given only at a minimum."]}], "notes_on_the_results": {"notes": ["The static permittivity is too unsure to count as a result. A vibration at Γ is imaginary, at 53i cm⁻¹, so in r²SCAN the crystal would distort, unless zero-point motion or heat holds it. The ions' response holds only at a minimum. Moving the atoms along the vibration at 53i cm⁻¹ would lower the space group to Cm. From the electrons and the real vibrations alone, the static permittivity would be 20.6 along a, 3.76 along b and 6.96 along c, with a mean of 10.4.", "The lowest optical vibration's kinetic energy is 80% F and 20% O, and the highest one's 86% O and 13% As.", "By site, the lowest vibration's kinetic energy is 53% F2, 26% F1 and 20% O."], "on_the_method": {"known_error": "In our tests against measurements, in r²SCAN, electronic permittivities under 5, in transition metals' compounds, were typically 10% off (4 crystals)."}}, "run_times": {"this_property": ["Our DFT code, r²SCAN DFPT Γ-point phonons, permittivity and Born charges with their ground state (9 atoms, 108 k-points, further k-points of its own for the field's response): 21 s on 16 vCPUs (AMD EPYC)."]}}